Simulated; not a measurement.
{"formula": "Rb2HoPuTe4", "space_group": "P2/m", "property": "band gap", "method": {"name": "HSE06, without phonons or spin–orbit coupling", "program": "our DFT code", "known_error": "We have no test on such magnets, and in our tests on four magnetic dioxides of actinides HSE06 missed the measured gap by 0.3 eV on average."}, "notes": ["Whether the gap is direct is judged in the zone of the magnetic cell, which is twice as large as the crystal's primitive cell and folds its bands.", "Spin–orbit coupling, which is left out, splits the 5f bands of plutonium, and may change this gap markedly.", "Real 4f levels can lie within the gap, and absorb light below it.", "HSE06 with spin–orbit coupling isn't set up here for magnets.", "The remaining notes are on the crystal's structure and ground state.", "Ho is calculated as trivalent, with its 4f electrons held in the core, so their moment and levels are left out. Its PAW file is pslibrary's, regenerated with an added f projector that was set by agreement with VASP.", "A partly filled 5f shell has several states in r²SCAN, and a calculation can end in one that is up to 0.1 eV per atom above the lowest, with another gap and another ranking of the magnetic orders.", "Spin–orbit coupling, which is left out, splits the 5f bands of plutonium, and may change the band gap markedly.", "r²SCAN+rVV10 can choose the wrong magnetic order, or give one to a crystal that really has none."], "caution": "The crystal's structure or ground state is in some doubt; see the notes after the results.", "values": {"band_gap_eV": 1.95, "gap_type": "indirect, but nearly direct", "least_direct_gap_eV": 1.97, "band_gap_with_spin_orbit_eV": null}, "structure": {"cell": {"a": 7.892, "b": 4.519, "c": 8.793, "beta": 107.23}, "sites": [["Rb", "1a", 0, 0, 0], ["Rb", "1e", 0.5, 0.5, 0], ["Ho", "1f", 0, 0.5, 0.5], ["Pu", "1g", 0.5, 0, 0.5], ["Te", "2m", 0.2271, 0, 0.7012], ["Te", "2n", 0.2585, 0.5, 0.2968]], "relaxed_in": "r²SCAN+rVV10", "starting_structure": "a calculated one from the Alexandria database"}, "ground_state": {"method": "r²SCAN+rVV10", "program": "our DFT code", "energy_above_hull_meV_per_atom": 1, "band_gap_eV": 0.8, "magnetic_order_without_4f_moments": "antiferromagnetic"}, "notes_on_the_results": {"notes": ["The remaining notes are on the crystal's structure and ground state.", "The ground state's moments on plutonium are the spins alone, without the orbital moments that spin–orbit coupling brings. The real moments on plutonium, and their order, may be quite different, or they may vanish."]}, "run_times": {"this_property": ["Our DFT code, HSE06 single point with band energies, 2 runs (16 atoms, 20 k-points, bands at 9 k-points, spin-polarised): 10 min each on 32 vCPUs (AMD EPYC).", "Our DFT code, PBEsol+U single point, 2 runs (16 atoms, 6 k-points, spin-polarised): 16 to 47 s each on 4 vCPUs (AMD EPYC).", "Our DFT code, PBEsol+U search for the lowest filling of the orbitals (16 atoms, 6 k-points, spin-polarised, light settings): 91 s on 4 vCPUs (AMD EPYC).", "Together these used 11 vCPU-hours."]}}